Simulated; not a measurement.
{"fragment": "H2", "formula": "H2", "face": "Ru(10-15)", "about": "Part of a network of reactions for the thermal atomic layer deposition of Ru on itself. The slab was cut from the crystal at rev-vdW-DF2's lattice (a = 2.711, c = 4.276 Å), and is 7.2 Å thick, with its lowest 50% of atoms held. It has narrow (0001) terraces, between steps of both close-packed sorts. In rev-vdW-DF2's tests of this slab with Cl, CO and an adatom, a finer k-mesh than the energies' moved an energy of adsorption by up to 0.01 eV (0.6%), a wider cell (where the site was the same) by 0.01 eV (0.6%), and more held layers by 0.13 eV (7.0%), where the percentages are of those energies' mean size.", "method": "Plane-wave PAW DFT. rev-vdW-DF2 made the structures and vibrations, from starts that learned potentials proposed, and r²SCAN+rVV10, optB88-vdW and RPBE are single points on those structures. optB88-vdW is close kin to rev-vdW-DF2, so their agreement shows little, and RPBE has no dispersion, so it binds large fragments too weakly. A star marks what is adsorbed. Each fragment is alone in its cell on a clean face, where a film that grows is crowded and rough. Energies are electronic, with no zero-point energy unless they say so. The slab is Ru80, with its lowest 40 atoms held, in a cell of 1.35 nm² by 22.5 Å, with a dipole correction. Its k-mesh is 2×2 shifted for structures and 3×3 for energies, which are extrapolated from a Gaussian smearing of 0.2 eV. Each energy had a search for lower electronic states. rev-vdW-DF2's also tested for a magnet, and the other methods have spin only where it found one. Free molecules and solids were relaxed in rev-vdW-DF2 too, in cells and meshes of their own, and each method has one cutoff for them and the slab. Atoms count as bonded within 1.22 times the sum of their covalent radii plus 0.1 Å, and hollows of different stacking aren't told apart. Wavenumbers are with the slab held still, so by the reduced mass the stretch of a bond to one of its atoms is too low, by up to about half where that atom is much the lighter.", "search": "The learned potential PET-MAD relaxed 40 starts, which were made by bringing the free molecule down onto the face, and as that could put its centre on the slab, 24 more that were docked. It then tried 16 changes to the lowest. Another learned potential relaxed 48 more starts. DFT relaxed 4 of the proposed structures.", "known_errors": ["Against 9 binding energies of H, O and small molecules on Ru, Rh and Ir, derived from measurements, the mean absolute error was 0.33 eV (29% of the mean size) in rev-vdW-DF2, 0.49 (43%) in r²SCAN+rVV10, 0.33 (29%) in optB88-vdW and 0.29 (25%) in RPBE. In rev-vdW-DF2, all of them were too strong. RPBE's error is mostly that of NH₃ and two alkanes, which it binds too weakly or not at all. In rev-vdW-DF2, 7 differences between them of over 0.2 eV (0.61 on average) were 25% off, and 100% had the right sign. So rev-vdW-DF2 missed our pass mark (0.2 eV and 25%, with differences under 50% off and 85% right in sign). Trends between faces are barely tested. No measured case had a halogen, a precursor or a large ligand, or was on Mo or a compound.", "A random 75 early fragments were searched again, about three times as hard and from another seed. In rev-vdW-DF2 that found a state over 0.1 eV lower (3% of a mean formation energy) in 6 of them, by at most 0.8 eV. The larger ones among them had had about 50 to 65 starts on PET-MAD, where later ones have 112."], "first_starts_that_became_something_else_on_PET-MAD": {"2 H*": 29}, "adsorption_energy_eV": {"reaction": "H2(g) → H2*", "rev-vdW-DF2": -0.61, "r²SCAN+rVV10": -0.76, "optB88-vdW": -0.55, "RPBE": -0.41, "range": "0.35 eV, 60% of their mean size (0.21 eV without RPBE)", "signs": "agree"}, "desorption": {"about": "Whole, by detailed balance with an ideal gas, assuming that every collision sticks with no barrier, on 15 sites a nm². It may react sooner. The adsorbate's atoms vibrate harmonically on a rigid slab, with imaginary modes and those under 50 cm⁻¹ raised to that, which understates the entropy of what is loosely bound.", "°C": [200, 300, 400], "rev-vdW-DF2_zero_point_change_on_adsorbing_eV": 0.07, "free_energy_of_adsorption_at_10_Pa_eV": {"rev-vdW-DF2": [0.3, 0.48, 0.67], "r²SCAN+rVV10": [0.14, 0.33, 0.51], "optB88-vdW": [0.36, 0.54, 0.73], "RPBE": [0.49, 0.68, 0.86]}, "log10_rate_constant_per_s": {"rev-vdW-DF2": [7.9, 9.0, 9.7], "r²SCAN+rVV10": [6.3, 7.6, 8.5], "optB88-vdW": [8.6, 9.5, 10.1], "RPBE": [10.0, 10.7, 11.1], "range": [3.7, 3.1, 2.6], "range_without_RPBE": [2.3, 1.9, 1.6]}}, "in_rev-vdW-DF2": {"bonded": "H to 1 Ru (×2)", "bonds_to_the_slab_Å": {"H1–Ru(s)": [1.77], "H2–Ru(s)": [1.77]}, "own_bonds_Å": {"H1–H2": 0.9}, "bader_charge_e": -0.07, "bader_charges_e": {"H1": -0.04, "H2": -0.04}, "work_function_eV": {"clean": 4.87, "with_it": 4.8}, "d_band_centre_of_the_bonded_atoms_when_clean_eV": -1.32, "largest_move_of_a_slab_atom_Å": 0.05, "wavenumbers_cm-1": "144 175 278 852 1620 2384", "poses_and_their_eV_above_it_on_the_structures_mesh": [["H to 1 Ru (×2)", 0.0], ["H to 1 Ru (×2)", 0.02]], "structure_Å": "H1 0.00 0.00 1.61; H2 -0.12 0.89 1.60; Ru(s) 0.08 0.46 -0.10"}, "run_times": ["a search for a fragment's poses with the learned potential PET-MAD (82 atoms): 436 s on 16 vCPUs (Intel Xeon).", "relaxations with a learned potential, and not DFT (82 atoms): 7 s on one shared H100.", "rev-vdW-DF2 relaxation of a slab, 5 runs (80 to 82 atoms): 45 to 218 s each on 16 vCPUs (AMD EPYC, Intel Xeon).", "rev-vdW-DF2 single point on a slab, with a search for lower electronic states, 3 runs (80 to 82 atoms): 29 to 475 s each on 16 vCPUs (AMD EPYC).", "r²SCAN+rVV10 single point on a slab, with a search for lower electronic states, 2 runs (80 to 82 atoms): 156 to 270 s each on 16 vCPUs (AMD EPYC, Intel Xeon).", "optB88-vdW single point on a slab, with a search for lower electronic states, 2 runs (80 to 82 atoms): 54 to 134 s each on 16 vCPUs (AMD EPYC, Intel Xeon).", "RPBE single point on a slab, with a search for lower electronic states, 2 runs (80 to 82 atoms): 35 to 37 s each on 16 vCPUs (AMD EPYC).", "rev-vdW-DF2 force constants of an adsorbate by finite differences in the DFT code (82 atoms): 187 s on 16 vCPUs (AMD EPYC)."]}